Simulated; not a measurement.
{"formula": "NaGeTeO5", "space_group": "C2/c", "property": "Bader charges", "method": {"name": "r²SCAN, with Bader's analysis of the density", "program": "our DFT code", "known_error": "In our tests on over 100 crystals, our DFT code's and VASP's mean charges of an element differed by 0.01 e in the median, and by about 0.3 e at most, in perchlorates, where our DFT code's match a calculation with all the electrons."}, "notes": ["Sites are numbered by element in the order of the structure's list, and are given only where an element's atoms differ by 0.05 e or more.", "A Bader charge is not an oxidation state: in a salt it's usually smaller, and in an alloy it also counts how the atoms share the space.", "Our own script averages the atoms' charges, and gives any maximum of the density on a bond between two like atoms of a non-metal or metalloid to those atoms.", "Electrons between the atoms, as in an electride, count as an atom's unless the density has a maximum there.", "The values leave out spin–orbit coupling."], "caution": "The crystal's structure or ground state is in some doubt; see the notes after the results.", "values": {"mean_charges_e": {"Na": 0.9, "Ge": 2.45, "Te": 2.95, "O": -1.26}, "charges_of_unlike_sites_e": {"O1": -1.2, "O2": -1.27, "O3": -1.28}, "mean_basin_volumes_Å3": {"Na": 8.8, "Ge": 8.1, "Te": 10.8, "O": 15.5}}, "structure": {"cell": {"a": 6.891, "b": 9.005, "c": 7.505, "beta": 115.18}, "sites": [["Na", "4e", 0, 0.3307, 0.25], ["Ge", "4e", 0, 0.6833, 0.25], ["Te", "4a", 0, 0, 0], ["O", "4e", 0, 0.0717, 0.25], ["O", "8f", 0.109, 0.2071, 0.62], ["O", "8f", 0.1878, 0.4388, 0.9195]], "relaxed_in": "r²SCAN", "starting_structure": "a calculated one from the Alexandria database"}, "ground_state": {"method": "r²SCAN", "program": "our DFT code", "energy_above_hull_meV_per_atom": 111, "magnetic_order": "none"}, "notes_on_the_results": {"notes": ["The remaining notes are on the crystal's structure and ground state.", "By the formula's charges, its Te has a partly filled s shell, so in the real crystal those ions may split into two valences and open a gap. In our tests BaBiO₃, SrBiO₃ and BiO₂ were metals with one Bi site, but had gaps in lower forms with two."]}, "run_times": {"this_property": ["Our DFT code, r²SCAN single point with Bader charges (16 atoms, 504 k-points): 16 s on 16 vCPUs (Intel Xeon)."]}}